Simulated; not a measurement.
{"material": "amorphous Zr₀.₈Ta₀.₂O₂.₁ on Si₃Ge", "family": "amorphous insulators on silicon, germanium and other cubic channels", "design": {"channel": "Si3Ge", "host": "Zr", "guest": "Ta", "share": 0.2, "nitrogen": 0}, "what": "one cell of amorphous Zr₀.₈Ta₀.₂O₂.₁", "formula": "Ta6Zr24O63", "method": "Quenched from the melt with the learned potential PET-MAD, which also gave the vibrations, and relaxed with its cell in r²SCAN (our DFT code). The gap with vibrations is from one snapshot, so its difference from the gap at rest is noisy. A gap is at Γ. It passes over one filled level for every 20 anions, and up to as many empty ones that are spread over fewer than ten atoms. The optical permittivity is from r²SCAN in VASP.", "check_against_measurements": {"summary": "This method failed its check, against internal photoemission from one group on 12 channels and photoemission from seven groups on silicon. Between channels, a change in the insulator's conduction edge over the channel's valence edge was 0.68 eV off (root mean square), where 0.5 was allowed and predicting no change gives 0.70. A change of insulator was 0.69 eV off for electrons, against 0.64, and 0.87 for holes, against 0.92. Without silica, both were about twice as far off as predicting no change. Against internal photoemission, the conduction edges of insulators other than silica lay 0.5 eV too low on silicon, on average, and 0.5 eV too high on germanium. Barriers for holes were 0.7 eV too high on average, and Al₂O₃'s and HfO₂'s on silicon 0.9 to 2.3 eV too high. Nine of the alloy channels weren't compared, SiGe among them. The channel's gap, which the barrier for electrons subtracts, is unchecked, as are the density, the permittivity and the bonds.", "properties": {}}, "caveats": ["By our own rule, a cell is partly crystallised if its cations' strongest Bragg peak is over half a perfect crystal's. Glassy ones have 0.15 to 0.4 of it, and some lie between.", "The hybrid's gaps of these glasses can miss those of real films by about 2 eV either way. Silica's is 9.9 eV against a measured 8.9 (Afanas'ev and Stesmans, 2000)."], "quench_ps": 13.8, "partly_crystallised": false, "density_g_cm3": 5.814, "optical_permittivity_zz": 4.451, "gap_ev": {"r2scan": 4.215, "hse06": 5.296, "dielectric_dependent_pbe0": 5.828, "dielectric_dependent_pbe0_with_vibrations": 5.767}, "cations": {"Ta": {"anions_around": 6.0, "median_bond_angstrom": 1.991}, "Zr": {"anions_around": 6.542, "median_bond_angstrom": 2.127}}, "largest_force_left_ev_angstrom": 0.051, "structure_from_learned_potential": {"lattice_angstrom": [[10.819, 0.0, 0.0], [0.0, 10.819, 0.0], [0.0, 0.0, 10.819]], "sites_fractional": [["O", 0.6247, 0.1708, 0.884], ["O", 0.6899, 0.9163, 0.9655], ["O", 0.3227, 0.667, 0.4793], ["Zr", 0.2791, 0.4999, 0.5482], ["O", 0.1974, 0.9297, 0.1105], ["Zr", 0.542, 0.1206, 0.2718], ["Zr", 0.5493, 0.7461, 0.713], ["Zr", 0.2024, 0.016, 0.2769], ["O", 0.8967, 0.8584, 0.1158], ["O", 0.422, 0.7681, 0.0561], ["O", 0.2781, 0.5675, 0.1735], ["O", 0.596, 0.2192, 0.106], ["O", 0.6442, 0.7217, 0.1179], ["Zr", 0.5388, 0.3582, 0.9683], ["Zr", 0.776, 0.5038, 0.8409], ["O", 0.1198, 0.1956, 0.3422], ["O", 0.643, 0.6569, 0.5663], ["O", 0.0033, 0.6192, 0.2152], ["O", 0.8294, 0.2194, 0.0982], ["Zr", 0.7713, 0.2269, 0.4663], ["Zr", 0.6391, 0.0035, 0.6061], ["O", 0.5237, 0.932, 0.763], ["O", 0.779, 0.9307, 0.4841], ["O", 0.8233, 0.7628, 0.3392], ["O", 0.3929, 0.6733, 0.7475], ["O", 0.7381, 0.8521, 0.6986], ["O", 0.8809, 0.3611, 0.7938], ["Zr", 0.2964, 0.5474, 0.8418], ["O", 0.7585, 0.1446, 0.6435], ["O", 0.3622, 0.1155, 0.2666], ["Ta", 0.5509, 0.8733, 0.0972], ["O", 0.0914, 0.1503, 0.9833], ["O", 0.6572, 0.6687, 0.8402], ["O", 0.8456, 0.5636, 0.4798], ["O", 0.0012, 0.7702, 0.5703], ["Zr", 0.1272, 0.537, 0.0851], ["O", 0.1945, 0.4095, 0.9505], ["O", 0.5, 0.1525, 0.676], ["O", 0.9885, 0.0173, 0.6671], ["O", 0.9514, 0.2484, 0.5446], ["Zr", 0.457, 0.6008, 0.1407], ["O", 0.3522, 0.4154, 0.7183], ["O", 0.1503, 0.6458, 0.923], ["O", 0.6031, 0.4145, 0.7901], ["Zr", 0.5129, 0.3397, 0.6446], ["Zr", 0.807, 0.7938, 0.8752], ["Zr", 0.2061, 0.2362, 0.8729], ["O", 0.5113, 0.8584, 0.5368], ["O", 0.8637, 0.0805, 0.9022], ["O", 0.1147, 0.4418, 0.4573], ["Ta", 0.4523, 0.0764, 0.8422], ["Zr", 0.0672, 0.7091, 0.7519], ["O", 0.609, 0.1003, 0.4482], ["Zr", 0.9174, 0.1901, 0.738], ["Zr", 0.8779, 0.9424, 0.3042], ["Ta", 0.7217, 0.0976, 0.008], ["O", 0.1966, 0.0748, 0.5313], ["O", 0.632, 0.2934, 0.3329], ["Zr", 0.8188, 0.7514, 0.5425], ["O", 0.8548, 0.6325, 0.9798], ["Ta", 0.0959, 0.9322, 0.572], ["Zr", 0.6421, 0.5238, 0.4372], ["O", 0.8497, 0.1234, 0.3326], ["Zr", 0.9802, 0.2245, 0.2131], ["Ta", 0.1368, 0.2392, 0.5169], ["Zr", 0.0483, 0.9659, 0.0172], ["Zr", 0.9674, 0.4999, 0.3585], ["O", 0.8819, 0.653, 0.742], ["O", 0.1852, 0.8433, 0.6901], ["O", 0.5021, 0.9001, 0.2669], ["O", 0.1125, 0.2427, 0.7116], ["Zr", 0.7189, 0.3616, 0.183], ["O", 0.284, 0.062, 0.8271], ["O", 0.0485, 0.392, 0.1729], ["Zr", 0.8253, 0.6863, 0.1626], ["O", 0.6827, 0.377, 0.5526], ["O", 0.75, 0.5335, 0.2615], ["O", 0.2948, 0.3064, 0.5232], ["O", 0.0437, 0.9355, 0.3924], ["Ta", 0.4234, 0.788, 0.4057], ["O", 0.1681, 0.565, 0.6877], ["O", 0.7209, 0.4218, 0.9986], ["O", 0.3983, 0.2475, 0.9066], ["O", 0.282, 0.8817, 0.3767], ["O", 0.4722, 0.4676, 0.5074], ["O", 0.9903, 0.8441, 0.8755], ["O", 0.013, 0.0429, 0.1871], ["O", 0.8705, 0.3442, 0.3257], ["O", 0.5418, 0.4377, 0.1517], ["O", 0.4368, 0.5184, 0.9629], ["O", 0.4791, 0.0137, 0.0089], ["O", 0.5113, 0.6501, 0.3242], ["O", 0.6822, 0.012, 0.1745]]}, "structure_after_r2scan": {"lattice_angstrom": [[10.487, -0.253, 0.111], [-0.253, 11.067, -0.218], [0.111, -0.218, 10.551]], "sites_fractional": [["O", 0.6182, 0.1474, 0.8767], ["O", 0.6811, 0.9062, 0.9526], ["O", 0.2893, 0.6514, 0.4628], ["Zr", 0.2872, 0.505, 0.5694], ["O", 0.2148, 0.9412, 0.1018], ["Zr", 0.5427, 0.1251, 0.2709], ["Zr", 0.5604, 0.7486, 0.7453], ["Zr", 0.1925, 0.0147, 0.28], ["O", 0.8615, 0.8424, 0.1087], ["O", 0.4458, 0.7532, 0.9399], ["O", 0.2794, 0.5988, 0.1584], ["O", 0.5962, 0.2133, 0.1013], ["O", 0.6286, 0.7084, 0.1081], ["Zr", 0.5393, 0.3563, 0.9724], ["Zr", 0.7925, 0.5005, 0.8446], ["O", 0.1223, 0.2001, 0.3291], ["O", 0.6526, 0.6599, 0.5847], ["O", 0.0006, 0.6333, 0.2381], ["O", 0.8277, 0.2167, 0.092], ["Zr", 0.7709, 0.2238, 0.466], ["Zr", 0.6315, 0.9946, 0.6012], ["O", 0.5016, 0.9325, 0.7551], ["O", 0.7757, 0.9364, 0.4841], ["O", 0.8077, 0.7679, 0.3432], ["O", 0.4092, 0.6401, 0.7048], ["O", 0.7342, 0.8553, 0.7032], ["O", 0.8886, 0.3557, 0.7982], ["Zr", 0.3174, 0.5801, 0.8619], ["O", 0.7523, 0.1427, 0.645], ["O", 0.3622, 0.1038, 0.2727], ["Ta", 0.5272, 0.855, 0.063], ["O", 0.0982, 0.1986, 0.0044], ["O", 0.6771, 0.6616, 0.8534], ["O", 0.8554, 0.5728, 0.482], ["O", 0.0103, 0.7786, 0.5713], ["Zr", 0.1096, 0.5708, 0.0839], ["O", 0.1835, 0.446, 0.9484], ["O", 0.4709, 0.1524, 0.6831], ["O", 0.0086, 0.0219, 0.6645], ["O", 0.9541, 0.2403, 0.5417], ["Zr", 0.4702, 0.5888, 0.159], ["O", 0.348, 0.4093, 0.7525], ["O", 0.1673, 0.68, 0.9298], ["O", 0.6113, 0.4034, 0.796], ["Zr", 0.5033, 0.3346, 0.6479], ["Zr", 0.829, 0.7882, 0.9075], ["Zr", 0.213, 0.2842, 0.8714], ["O", 0.5057, 0.8469, 0.5205], ["O", 0.8668, 0.0781, 0.8977], ["O", 0.1218, 0.4307, 0.4691], ["Ta", 0.4296, 0.0711, 0.8412], ["Zr", 0.086, 0.7238, 0.7522], ["O", 0.6021, 0.0956, 0.4489], ["Zr", 0.9184, 0.1837, 0.7358], ["Zr", 0.8652, 0.946, 0.2904], ["Ta", 0.715, 0.0881, 0.0025], ["O", 0.2046, 0.0845, 0.5094], ["O", 0.6263, 0.288, 0.3372], ["Zr", 0.8203, 0.7631, 0.5448], ["O", 0.89, 0.6211, 0.9968], ["Ta", 0.1154, 0.9337, 0.561], ["Zr", 0.6489, 0.5259, 0.454], ["O", 0.8401, 0.1221, 0.3172], ["Zr", 0.9952, 0.2295, 0.1878], ["Ta", 0.1428, 0.244, 0.512], ["Zr", 0.0996, 0.003, 0.983], ["Zr", 0.9821, 0.4964, 0.3641], ["O", 0.8992, 0.6597, 0.7584], ["O", 0.2102, 0.8549, 0.6791], ["O", 0.4393, 0.8189, 0.2195], ["O", 0.1186, 0.2468, 0.7098], ["Zr", 0.7223, 0.3548, 0.1873], ["O", 0.2483, 0.0594, 0.8538], ["O", 0.0482, 0.4127, 0.1749], ["Zr", 0.8122, 0.675, 0.1768], ["O", 0.6849, 0.3726, 0.556], ["O", 0.7408, 0.5258, 0.2692], ["O", 0.3083, 0.3117, 0.5366], ["O", 0.0302, 0.9402, 0.3851], ["Ta", 0.3998, 0.7731, 0.4007], ["O", 0.1711, 0.5693, 0.7093], ["O", 0.7264, 0.4274, 0.009], ["O", 0.3911, 0.2392, 0.924], ["O", 0.2626, 0.8829, 0.3978], ["O", 0.4765, 0.4718, 0.5275], ["O", 0.009, 0.861, 0.8794], ["O", 0.0137, 0.0406, 0.1633], ["O", 0.8741, 0.3425, 0.3253], ["O", 0.529, 0.4221, 0.1653], ["O", 0.4502, 0.5133, 0.9725], ["O", 0.462, 0.0028, 0.0061], ["O", 0.515, 0.6348, 0.3457], ["O", 0.6533, 0.9965, 0.1705]]}, "run_times": ["r²SCAN and HSE06 on the channel's crystal in our DFT code (8 atoms): 120 s on 16 vCPUs (Intel Xeon).", "melt, quench and vibrations of the glass with PET-MAD, 6 runs (93 atoms): 1,764 to 1,951 s each on 4 vCPUs (AMD EPYC).", "r²SCAN relaxation of the glass in our DFT code, 6 runs (93 atoms): 109 to 373 s each on 16 vCPUs (AMD EPYC, Intel Xeon).", "levels of the glass in our DFT code, once with HSE06 and twice with dielectric-dependent PBE0, 6 runs (93 atoms): 173 to 375 s each on 16 vCPUs (AMD EPYC).", "melt and quench of the insulator on the channel with PET-MAD, 10 runs (228 atoms): 988 to 1,588 s each on 16 vCPUs (AMD EPYC, Intel Xeon).", "r²SCAN relaxation of the stack in our DFT code, 10 runs (228 atoms): 151 to 380 s each on 16 vCPUs (AMD EPYC, Intel Xeon)."]}